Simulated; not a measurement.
{"formula": "Ru5Si3", "space_group": "Pbam", "property": "surface energy and work function", "of": {"face": "(0 4 1)", "termination": "Ru2Si, with RuSi at 0.14 Å beneath it as cut"}, "method": {"name": "r²SCAN on a slab", "program": "dft", "known_error": "In our r²SCAN tests, work functions were 0.2 eV too low on average and up to 0.7 (37 faces of 16 crystals), and five elements' mean surface energies within 21% of measurement; compounds' are untested."}, "notes": ["The surface stress is rough: in our test on one face of a metal, it went from 0.8 to 1.9 N/m with the mesh and the thickness.", "The cut breaks 28.4 Ru–Si (2.37 to 2.85 Å) and 22.3 Ru–Ru (2.73 to 2.87 Å) bonds per nm², for the two new faces together.", "The slab is bare and stoichiometric. A learned potential (PET-OMat) chose its cut and starting positions, from which r²SCAN relaxed it. A reconstruction may have been missed, and no other thickness was tried."], "caution": "The crystal's structure or ground state is in some doubt; see the notes after the results.", "structure": {"cell": {"a": 5.234, "b": 9.784, "c": 4.018}, "sites": [["Ru", "2a", 0, 0, 0], ["Ru", "4g", 0.1579, 0.2731, 0], ["Ru", "4h", 0.1654, 0.6094, 0.5], ["Si", "2c", 0, 0.5, 0], ["Si", "4h", 0.1302, 0.8636, 0.5]], "relaxed_in": "r²SCAN", "starting_structure": "a calculated one from the Materials Project", "slab": {"atoms": 80, "thickness_A": 10.4, "surface_cell": {"a": 5.23, "b": 18.82, "gamma": 90.0}}}, "values": {"surface_energy_J_per_m2": 2.18, "work_function_eV": 4.83, "tensile_surface_stress_averaged_over_directions_N_per_m": 3.9, "outer_atoms_move_out_from_slab_middle_A": {"Si": -0.07, "Ru": {"least": -0.23, "greatest": -0.03}}}, "ground_state": {"method": "r²SCAN", "program": "dft", "energy_above_hull_meV_per_atom": 38, "magnetic_order": "none"}, "notes_on_the_results": {"notes": ["The remaining notes are on the crystal's structure and ground state.", "Learned potentials relaxed some other structures of this formula and put them higher, and DFT didn't calculate them, so one may still be lower."]}, "run_times": {"this_property": ["The learned potential PET-OMat, first guess at the structure, which DFT may not use (16 atoms): 6 s on 4 vCPUs (AMD EPYC).", "The learned potential PET-OMat, screening and relaxations of candidate slabs, 4 runs: from 53 s (at most 112 atoms, 1 face) to 3.6 min (at most 112 atoms, 14 faces) on 16 vCPUs (AMD EPYC), summing to 6.5 min.", "r²SCAN relaxation in a fixed cell, 5 runs (cell with vacuum): from 67 s (32 atoms, 63 k-points, 6 steps) to 1.9 min (64 atoms, 20 k-points, 10 steps) on 16 vCPUs, summing to 7.5 min.", "r²SCAN single point, 10 runs: from 16 s (16 atoms, 1,092 k-points) to 4.7 min (64 atoms, 77 k-points, cell with vacuum) on 16 vCPUs (AMD EPYC), summing to 12 min.", "Together these used 7.0 vCPU-hours.", "These runs were for 5 cuts of its faces together."]}}